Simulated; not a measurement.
{"material": "amorphous Fe₄₅Co₂₈Al₁₅Zr₁₂", "nominal_atomic_percent": {"Al": 15.0, "Co": 28.0, "Fe": 45.0, "Zr": 12.0}, "how_its_cells_were_made": "The learned potential PET-OMat-S 1.0 cooled 4 melts of about 100 atoms (starting temperature 1900 to 2200 K) at 21 to 24 K/ps, with its pressure corrected to DFT's, to 45% of their starting temperature, and then to 300 K in a few ps. VASP, in r²SCAN at one k-point, with collinear spin from a ferromagnetic start, then relaxed each glass's atoms and volume at 0 K. So fast a quench leaves more disorder than a real glass has, and the composition may really crystallise or unmix.", "cell": "Number 3 of 3. One cell's values scatter about the glass's.", "atoms_in_the_cell": {"Al": 15, "Co": 29, "Fe": 46, "Zr": 12}, "structure": {"method": "A learned potential's quench, relaxed in r²SCAN by VASP.", "cubic_cell_side_angstrom": 11.043, "positions_angstrom": {"Al": [[7.55, 5.37, 1.11], [6.95, 9.54, 9.43], [8.87, 10.95, 2.49], [10.13, 5.14, 2.0], [1.86, 4.7, 8.71], [4.0, 9.4, 6.9], [7.51, 8.05, 5.37], [1.7, 9.07, 1.95], [5.53, 2.07, 6.29], [2.7, 0.55, 10.18], [0.38, 7.12, 8.86], [9.03, 0.38, 7.34], [4.83, 0.05, 4.65], [1.85, 6.13, 2.06], [5.54, 2.44, 2.8]], "Co": [[9.37, 8.4, 10.13], [7.56, 1.6, 1.43], [6.81, 9.85, 3.87], [0.48, 9.84, 10.35], [3.04, 4.4, 0.29], [7.64, 9.49, 0.99], [0.12, 0.97, 9.19], [1.42, 2.69, 10.64], [10.03, 1.29, 5.32], [3.62, 10.51, 1.1], [4.67, 4.21, 4.9], [2.52, 5.12, 4.23], [3.43, 2.46, 4.18], [3.73, 2.8, 9.76], [9.99, 2.0, 2.92], [4.16, 6.53, 3.44], [8.79, 7.0, 8.33], [6.08, 4.93, 2.92], [7.01, 3.89, 4.86], [8.37, 9.12, 7.52], [2.95, 7.68, 8.45], [8.84, 10.09, 5.32], [1.98, 2.0, 8.21], [1.54, 8.59, 6.63], [2.55, 6.48, 10.5], [9.0, 7.29, 1.37], [5.09, 8.4, 5.04], [5.09, 5.97, 0.71], [6.75, 0.68, 8.25]], "Fe": [[10.42, 5.06, 7.43], [6.06, 6.15, 5.0], [2.82, 0.46, 3.07], [4.11, 9.23, 3.09], [0.7, 4.96, 0.02], [10.52, 3.58, 9.46], [3.44, 2.05, 1.13], [3.9, 4.3, 2.44], [4.8, 7.46, 9.98], [8.33, 4.46, 8.45], [6.63, 5.32, 9.81], [5.99, 4.58, 7.06], [7.25, 7.43, 10.78], [0.6, 0.2, 6.65], [7.86, 3.3, 10.8], [4.32, 0.89, 8.16], [6.45, 10.21, 6.5], [8.01, 3.49, 2.65], [2.03, 10.25, 8.27], [1.04, 1.41, 4.37], [10.88, 7.52, 2.89], [8.59, 2.11, 9.0], [0.37, 5.71, 4.3], [2.92, 1.03, 6.14], [2.61, 8.96, 10.51], [3.83, 3.39, 7.44], [7.96, 2.82, 6.8], [6.05, 3.0, 8.86], [4.47, 9.81, 9.28], [10.07, 2.83, 0.67], [1.99, 7.66, 4.27], [1.25, 6.26, 6.52], [0.32, 7.4, 0.36], [8.85, 8.64, 3.37], [9.41, 5.77, 10.4], [3.62, 7.67, 1.32], [5.38, 9.14, 0.45], [10.23, 9.32, 1.27], [2.53, 9.97, 5.0], [8.16, 5.66, 6.27], [4.39, 5.16, 9.12], [10.45, 2.49, 7.35], [10.61, 9.55, 8.19], [8.5, 6.13, 3.73], [5.81, 10.97, 2.2], [5.46, 3.66, 0.42]], "Zr": [[6.39, 7.63, 2.54], [5.76, 0.94, 10.7], [0.09, 10.09, 4.04], [1.31, 3.35, 2.53], [9.7, 3.83, 4.81], [1.55, 3.53, 5.97], [10.22, 7.64, 5.91], [9.06, 0.12, 10.54], [0.71, 0.66, 1.23], [7.58, 1.28, 4.52], [6.18, 7.29, 7.73], [3.7, 6.21, 6.39]]}}, "density": {"method": "The volume that VASP's r²SCAN gave after the learned potential's quench.", "known_error": "Against 31 measured amorphous metals it was 3% high on average, and its root-mean-square error in a change was 9%.", "g_per_cm3": 7.12}}